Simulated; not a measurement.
{"subject": "a clean grain boundary", "material": "Rh (fcc)", "boundary": "Σ21 (541)[-111] symmetric tilt boundary", "method": "Plane-wave PAW DFT in our DFT code, at 0 K, without vibrations or spin–orbit coupling. The cell is a periodic bicrystal of 82 atoms, with two equivalent boundaries about 12 Å apart. r²SCAN relaxed its atoms (to 0.01 eV/Å, from a shaken start in place of the program's test for saddles) and its third vector, with the other two held at r²SCAN's bulk lattice. The boundary's energy is the bicrystal's excess over the perfect crystal, on the same k-points in the plane. The work of separation is the energy to part one boundary into two faces in the same repeat, so it has no plastic work and no larger reconstruction. The faces are as the cut leaves them, and may keep part of the boundary. r²SCAN relaxed the faces on a coarser mesh, and their energy is on the bicrystal's. The values in PBEsol and RPBE are single points on r²SCAN's structures, scaled evenly to each method's own bulk volume. The bicrystal's mesh has 72 k-points, a Gaussian smearing of 0.15 eV is extrapolated to none, and the smooth cutoff's middle is 450 eV in r²SCAN, 450 eV in PBEsol and 450 eV in RPBE. The search for lower electronic states was on for these energies.", "search": "Potentials only proposed the structures. 735 trials, many with annealing, varied the grains' slide and the boundary's number of atoms, in repeats of up to 2 coincidence cells. Most ran on the learned potential NEP89, and the learned potential PET-MAD ranked the best. The first two searches, which were independent, ended on the same energy. r²SCAN relaxed 4 candidates, and this is the lowest that ended soundly, or the simplest within 0.003 J/m² plus 0.7% of it. The cut is the weakest that the potential found among 75 flat and wavy ones, with the two weakest compared in r²SCAN.", "lab_check": "This sort missed its lab check, of clean boundaries in metals. The median of three of our higher-energy boundaries stood for a polycrystal. The energies were measured hot, and ours are at 0 K. Works of separation are unchecked.", "our_tests": "These are of samples from all our crystals. Of 62 boundaries searched again, about three times as long and from other seeds, 4 fell by 3 to 5% in energy and no other by over 1%. In 30, grains 1.7 times as thick changed the energy by 1.3% on average (at most 6.5%), and the excess volume by 0.03 Å (10% of its mean). Relaxing 13 again, with no symmetry and the program's own tolerances and test for saddles, left 12 within 0.5%, while one grain of the other transformed. On six, VASP's r²SCAN was within 3% of our DFT code's in the work of separation, and in the energy within 4%, or 0.003 J/m² for a twin of 0.02.", "doubts": ["Some of these results are doubtful; see the notes after them."], "geometry": {"relation": "The upper grain is the lower one turned by 180° about the boundary's normal.", "disorientation_deg": 21.8, "lower_grain's_directions": {"x": "[-111]", "y": "[1-23]"}, "r²SCAN_lattice_constants_A": [3.801, 3.801, 3.801], "in_series": ["symmetric tilt about [-111], at 21.8° (the tilt angle, which is 0° on (110))"]}, "boundary_energy_J_m2": {"r²SCAN": 1.538, "PBEsol": 1.685, "RPBE": 1.377}, "work_of_separation_J_m2": {"r²SCAN": 3.83, "PBEsol": 4.18, "RPBE": 2.99}, "agreement": "The methods agree on the sign of the boundary's energy, and span 20% of r²SCAN's value. The methods agree on the sign of the work of separation, and span 31% of r²SCAN's value.", "r²SCAN_form": {"about": "A bond joins atoms within 3.24 Å. An atom is disturbed if its nearest shells, of twelve or more atoms, lie, as a root mean square, over a tenth of the shortest bond from their places in either grain. A hole's radius is the distance from its middle to the nearest nucleus. Counts are for one boundary.", "excess_volume_A3_per_A2": 0.32, "repeat_in_coincidence_cells": 1, "repeat's_area_A2": 46.8, "the_boundary's_plane_is": "a mirror", "disturbed_atoms_per_nm2": 34.2, "net_bonds_missing_per_nm2": 15.0, "bonds_cut_in_separation_per_nm2": 47.0, "shortest_distances_A": {"bicrystal": {"Rh–Rh": 2.34}, "bulk": {"Rh–Rh": 2.69}}, "roomiest_hole's_radius_A": {"bicrystal": 2.16, "bulk": 1.9}}, "r²SCAN_sites": {"about": "The 12 most disturbed of the boundary's unlike sites, and then the bulk's.", "columns": ["element", "height_over_the_boundary_A", "in_each_repeat", "bonds", "shortest_bond_A", "mean_bond_A", "voronoi_volume_A3", "bader_charge_e"], "rows": [["Rh", 0.0, 1, 10, 2.52, 2.61, 13.8, -0.03], ["Rh", 0.0, 1, 12, 2.58, 2.88, 16.5, 0.0], ["Rh", 1.17, 2, 10, 2.34, 2.62, 13.9, -0.01], ["Rh", 0.0, 1, 12, 2.69, 2.79, 15.6, -0.02], ["Rh", 0.0, 1, 12, 2.68, 2.7, 14.0, -0.01], ["Rh", 1.27, 2, 11, 2.55, 2.67, 14.1, -0.01], ["Rh", 1.92, 2, 11, 2.62, 2.75, 15.8, 0.01], ["Rh", 1.66, 2, 11, 2.58, 2.72, 14.8, -0.01], ["Rh", 1.39, 2, 12, 2.61, 2.72, 14.2, -0.01], ["Rh", 2.49, 2, 11, 2.52, 2.66, 13.8, 0.0], ["Rh", 3.17, 2, 12, 2.63, 2.73, 14.3, 0.01], ["Rh", 3.61, 2, 12, 2.5, 2.69, 13.6, 0.0], ["Rh", "bulk", null, 12, 2.69, 2.69, 13.7, 0.0]]}, "r²SCAN_other_forms": [{"repeat_in_coincidence_cells": 1, "boundary_energy_J_m2": 1.538, "excess_volume_A3_per_A2": 0.3}, {"repeat_in_coincidence_cells": 2, "boundary_energy_J_m2": 1.557, "excess_volume_A3_per_A2": 0.32}], "r²SCAN_structure": {"about": "The relaxed bicrystal, in Cartesian Å. One boundary lies at z = 12.34, and the other at about 0.", "cell": [[6.583, 0.0, 0.0], [0.0, 7.11, 0.0], [0.0, 0.0, 24.687]], "atoms": ["Rh 1.11 5.06 0.00", "Rh 3.29 3.48 0.00", "Rh 5.50 1.91 0.00", "Rh 5.35 6.44 0.00", "Rh 3.30 1.00 1.17", "Rh 1.12 2.53 1.27", "Rh 5.51 4.12 1.39", "Rh 3.27 5.58 1.66", "Rh 1.02 7.06 1.92", "Rh 5.51 1.52 2.49", "Rh 3.31 3.08 2.70", "Rh 1.09 4.59 2.89", "Rh 5.47 6.09 3.17", "Rh 3.30 0.47 3.61", "Rh 1.11 2.01 3.86", "Rh 5.50 3.57 4.12", "Rh 3.28 5.08 4.39", "Rh 1.08 6.59 4.64", "Rh 5.50 1.01 5.06", "Rh 3.30 2.54 5.32", "Rh 1.09 4.06 5.57", "Rh 5.48 5.58 5.84", "Rh 3.29 0.00 6.17", "Rh 1.10 1.53 6.50", "Rh 5.49 3.05 6.78", "Rh 3.28 4.57 7.02", "Rh 1.09 6.10 7.28", "Rh 5.50 0.52 7.70", "Rh 3.30 2.03 7.96", "Rh 1.09 3.54 8.22", "Rh 5.47 5.10 8.48", "Rh 3.29 6.64 8.73", "Rh 1.12 1.02 9.17", "Rh 5.49 2.52 9.46", "Rh 3.27 4.03 9.65", "Rh 1.07 5.59 9.85", "Rh 5.57 0.05 10.43", "Rh 3.31 1.53 10.68", "Rh 1.07 3.00 10.95", "Rh 5.46 4.58 11.07", "Rh 3.29 6.11 11.17", "Rh 5.47 2.05 12.34", "Rh 3.29 3.63 12.34", "Rh 1.08 5.20 12.34", "Rh 1.23 0.67 12.34", "Rh 3.29 6.11 13.51", "Rh 5.46 4.58 13.62", "Rh 1.07 3.00 13.74", "Rh 3.31 1.53 14.00", "Rh 5.57 0.05 14.26", "Rh 1.07 5.59 14.83", "Rh 3.27 4.03 15.04", "Rh 5.49 2.52 15.23", "Rh 1.12 1.02 15.52", "Rh 3.29 6.64 15.95", "Rh 5.47 5.10 16.21", "Rh 1.09 3.54 16.47", "Rh 3.30 2.03 16.73", "Rh 5.50 0.52 16.99", "Rh 1.09 6.10 17.41", "Rh 3.28 4.57 17.66", "Rh 5.49 3.05 17.91", "Rh 1.10 1.53 18.19", "Rh 3.29 0.00 18.52", "Rh 5.48 5.58 18.84", "Rh 1.09 4.06 19.12", "Rh 3.30 2.54 19.37", "Rh 5.50 1.01 19.62", "Rh 1.08 6.59 20.04", "Rh 3.28 5.08 20.30", "Rh 5.50 3.57 20.56", "Rh 1.11 2.01 20.82", "Rh 3.30 0.47 21.08", "Rh 5.47 6.09 21.52", "Rh 1.09 4.59 21.80", "Rh 3.31 3.08 21.99", "Rh 5.51 1.52 22.20", "Rh 1.02 7.06 22.77", "Rh 3.27 5.58 23.03", "Rh 5.51 4.12 23.29", "Rh 1.12 2.53 23.41", "Rh 3.30 1.00 23.52"]}, "notes_on_the_results": {"doubts": ["Few or none of the search's random starts led straight to this form, so a lower one may well exist.", "In r²SCAN the cleaved cell is spin-polarised."]}, "run_times": ["search for the boundary's low forms, on the learned potential NEP89 (in LAMMPS) and the learned potential PET-MAD, 2 runs: 431 to 460 s each on 16 vCPUs (AMD EPYC).", "r²SCAN relaxation of the bulk, in our DFT code (1 atoms): 15 s on 16 vCPUs (AMD EPYC).", "r²SCAN relaxation of one form of the boundary, with single points of it and of the perfect crystal, in our DFT code, 3 runs (80 to 82 atoms): 308 to 525 s each on 16 vCPUs (AMD EPYC).", "r²SCAN relaxation of one form of the boundary, with single points of it and of the perfect crystal, in our DFT code (162 atoms): 380 s on 32 vCPUs (AMD EPYC).", "r²SCAN single points of the bicrystal and the perfect crystal, in our DFT code, 2 runs (80 to 82 atoms): 1,204 to 1,428 s each on 16 vCPUs (AMD EPYC).", "search for the weakest cut, on the learned potential PET-MAD (82 atoms): 150 s on 16 vCPUs (AMD EPYC).", "r²SCAN relaxation and single point of the cleaved cell, in our DFT code, 2 runs (82 atoms): 3,503 to 4,652 s each on 16 vCPUs (AMD EPYC).", "PBEsol relaxation of the bulk, in our DFT code (1 atoms): 12 s on 16 vCPUs (AMD EPYC).", "PBEsol single points of the bicrystal and the perfect crystal, in our DFT code (82 atoms): 438 s on 16 vCPUs (AMD EPYC).", "PBEsol single point of the cleaved cell, in our DFT code (82 atoms): 536 s on 16 vCPUs (AMD EPYC).", "RPBE relaxation of the bulk, in our DFT code (1 atoms): 13 s on 16 vCPUs (AMD EPYC).", "RPBE single points of the bicrystal and the perfect crystal, in our DFT code (82 atoms): 622 s on 16 vCPUs (AMD EPYC).", "RPBE single point of the cleaved cell, in our DFT code (82 atoms): 672 s on 16 vCPUs (AMD EPYC).", "r²SCAN single points of the bicrystal and the perfect crystal, in our DFT code (162 atoms): 1,524 s on 32 vCPUs (AMD EPYC)."]}